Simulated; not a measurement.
{"formula": "SnTcBr6", "space_group": "C2/m", "property": "refractive index and optical absorption", "method": {"name": "r²SCAN+rVV10 by independent particles, moved to HSE06's gap, without excitons, local fields, phonons or spin–orbit coupling", "program": "dft", "known_error": "We have no test on magnets, and in our tests on 54 other crystals with direct gaps over 1.2 eV, it missed the refractive index measured below the gap by 3% on average."}, "notes": ["In a magnet one shift for all transitions is crude, and those within an ion's own shell, which colour many such crystals, are missing. Local fields would lower the index and the absorption most for light polarised perpendicular to its layers. In our tests on four layered semiconductors, that index less the one within the layers was 0.2 to 0.6 too high, so a large birefringence may be half the real one, and a small one many times too small or of the wrong sign.", "Spin–orbit coupling, which is left out, may change the gap and this spectrum.", "The onsets share the error of HSE06's gap. In our one test on a magnet of a 4d or 5d metal HSE06's gap was about 2 eV wider than the measured one, and in 44 magnetic insulators of 3d metals it missed by 0.7 eV on average.", "The remaining notes are on the crystal's structure and ground state.", "Without a U, the gap in r²SCAN+rVV10 of a compound with moments on an open d shell can be several times too narrow.", "r²SCAN+rVV10 can choose the wrong magnetic order, or give one to a crystal that really has none."], "caution": "Some of these results are doubtful; see the notes after them.", "values": {"refractive_index_at_long_wavelengths": 2.86, "electronic_permittivity": 8.2, "refractive_index_at_589_nm": 1.96, "refractive_index_at_589_nm_by_polarisation": {"at 42° from c": 0.85, "at 25° from a": 2.32, "along b": 2.55}, "birefringence_at_long_wavelengths": 0.916, "birefringence_at_589_nm": 1.695, "abbe_number": null, "onset_of_direct_absorption_at_1_per_μm_eV": 1.37, "onset_above_band_gap_eV": 0.05, "onset_of_direct_absorption_at_10_per_μm_eV": 1.48, "direct_absorption_at_589_nm_per_μm": 14, "efficiency_of_an_ideal_solar_cell_0.5_μm_thick_by_direct_absorption_percent": 31.9}, "structure": {"cell": {"a": 6.802, "b": 11.162, "c": 6.67, "beta": 106.45}, "sites": [["Sn", "2a", 0, 0, 0], ["Tc", "2d", 0, 0.5, 0.5], ["Br", "4i", 0.2527, 0, 0.7196], ["Br", "8j", 0.2076, 0.3385, 0.7298]], "relaxed_in": "r²SCAN+rVV10", "starting_structure": "a calculated one from the Alexandria database"}, "ground_state": {"method": "r²SCAN+rVV10", "program": "dft", "energy_above_hull_meV_per_atom": 34, "magnetic_order": "antiferromagnetic"}, "notes_on_the_results": {"notes": ["Every transition is moved up by 0.49 eV, which makes the least direct gap 1.36 eV, as in HSE06. The band gap in HSE06 is 1.32 eV, and without phonons nothing is absorbed between the two.", "The transition across r²SCAN+rVV10's least direct gap is weak: its Kane energy 2|p|²/m is 0.79 eV, as a mean over polarisations. The first transition at that point whose mean Kane energy is 1 eV or more lies 0.28 eV higher.", "Some polarisation reaches 1 per μm at 1.36 eV, and at 1.60 eV all of them do, a spread of 0.24 eV. The first polarisation lies at 7° from c and the last along b, 90° apart.", "Up to 8 eV, the mean ε₂, smoothed by 0.1 eV, has peaks of 14 at 1.7 eV, 4.6 at 3.5 eV and 6.3 at 5.1 eV.", "Light of 589 nm lies above the direct gap, so the index there is the real part of a complex one, which we haven't tested and which can change fast with the wavelength. The mean index rises by 0.7302 from 656 to 486 nm, for an Abbe number of 1.3, which doesn't count, since the crystal absorbs at or near those wavelengths.", "Sunlight (AM1.5G) offers 35.4 mA/cm² above the band gap of 1.32 eV, of which a film 500 nm thick on a mirror, with no reflection at its front, absorbs 33.8. With only the radiative loss of a perfect absorber with that gap, a film's efficiency would be 31.9%."]}, "run_times": {"this_property": ["HSE06 single point with band energies (16 atoms, 18 k-points, bands at 7 k-points, spin-polarised): 63 s on 16 vCPUs (Intel Xeon).", "PBEsol+U single point (16 atoms, 9 k-points, spin-polarised): 13 s on 4 vCPUs (Intel Xeon).", "HSE06 single point (16 atoms, 18 k-points, spin-polarised): 29 s on 16 vCPUs (Intel Xeon).", "r²SCAN+rVV10 single point with independent-particle optics (16 atoms, 90 k-points, 166 bands, k·p interpolation between the k-points, spin-polarised): 2.6 min on 16 vCPUs (Intel Xeon).", "r²SCAN+rVV10 single point with independent-particle optics (16 atoms, 90 k-points, 1 k-point for the optics, 36 empty bands, spin-polarised): 18 s on 16 vCPUs (AMD EPYC).", "Together these used 72 vCPU-minutes."]}}